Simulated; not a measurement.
{"formula": "Zr2Pt9Ga", "space_group": "P4/mmm", "property": "plasma frequency and Fermi velocity", "method": {"name": "r²SCAN", "program": "The DFT code and BoltzTraP2 26.3.1", "known_error": "In our tests on 28 metals, its plasma frequencies missed the measured ones by 13% in the median and were mostly too high, most of all in the magnets Fe and FeSn, at 1.7 and 2.6 times the measured."}, "notes": ["BoltzTraP2 interpolated the bands from 702 irreducible k-points. The sums over the Fermi surface are at 300 K, without spin–orbit coupling. The plasma frequency is Drude's, unscreened. All electrons are taken to have one mean free path λ, which isn't calculated. Correlations that make electrons heavier are left out."], "structure": {"cell": {"a": 3.994, "c": 11.911}, "sites": [["Zr", "2g", 0, 0, 0.3284], ["Pt", "1c", 0.5, 0.5, 0], ["Pt", "2e", 0, 0.5, 0.5], ["Pt", "2h", 0.5, 0.5, 0.331], ["Pt", "4i", 0, 0.5, 0.1627], ["Ga", "1a", 0, 0, 0]], "relaxed_in": "r²SCAN", "starting_structure": "a calculated one from the Alexandria database"}, "values": {"plasma_frequency_eV": 2.68, "rms_fermi_velocity_1e5_m_per_s": 3.63, "resistivity_times_mean_free_path_1e-16_ohm_m2": 27.6, "lowest_plasma_frequency_eV": 2.39, "highest_plasma_frequency_eV": 2.82, "resistivity_times_mean_free_path_along_best_axis_1e-16_ohm_m2": 25.1, "resistivity_times_mean_free_path_along_worst_axis_1e-16_ohm_m2": 34.8}, "ground_state": {"method": "r²SCAN", "program": "dft", "energy_above_hull_meV_per_atom": 0, "magnetic_order": "none"}, "notes_on_the_results": {"notes": ["The plasma frequency is 2.82 eV in the ab plane and 2.39 along c, with a root mean square of 2.68. On their own k-mesh, these sums have 0.33 states per eV and atom at the Fermi level.", "The resistivity times λ is 25.1 × 10⁻¹⁶ Ω m² in the ab plane and 34.8 along c, with a harmonic mean of 27.6."]}, "run_times": {"this_property": ["r²SCAN single point with band energies (12 atoms, 256 k-points, bands at 50 k-points): 27 s on 4 vCPUs (AMD EPYC).", "r²SCAN single point with band energies, 6 runs (12 atoms, 256 k-points): from 13 s (bands at 126 k-points) to 24 s (bands at 702 k-points) on 16 vCPUs (AMD EPYC), summing to 2.0 min.", "BoltzTraP2, band interpolation and Boltzmann transport, 4 runs (12 atoms, 9 bands): from 4 s (50 irreducible k-points) to 7 s (702 irreducible k-points) on 4 vCPUs (AMD EPYC), summing to 19 s.", "Together these used 35 vCPU-minutes."]}}